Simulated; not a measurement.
{"formula": "Ba3(PO4)2", "space_group": "R-3m", "property": "point defect", "of": {"defect": "F on O's site", "site": ["O", "6c", 0, 0, 0.3345]}, "method": {"name": "r²SCAN supercell at one k-point, searched from several starting structures in PBEsol, relaxed in VASP, given its energies by single points in our DFT code, corrected for its size, and set against HSE06's band edges", "program": "VASP 6.6.1 for the supercells' structures, with our DFT code for their energies, our DFT code for the band edges and the permittivity, and pydefect 0.10.1 for the correction", "known_error": "Twenty donors' levels were 0.15 eV from measured ones on average, but the seven deeper than 0.1 eV were 0.4 off and the worst 1.4; formation energies were 0.5 eV off for Schottky and Frenkel pairs, nearly all in halides, and a like calculation of neutral oxygen vacancies was 0.8 eV off. All those tests but the oxygen vacancies' had VASP's energies for the supercells, and not our DFT code's. The cells weren't relaxed again in our DFT code, which would usually change the energies only slightly."}, "notes": ["Charges from +1 to −1 were calculated, in a supercell of 52 atoms whose images lie 9.6 Å apart. There, at one mean-value k-point, away from Γ, VASP relaxed twelve defect structures with PBEsol, and then, with r²SCAN, the best at each charge that the defect held. A relaxation stops, often at its first step in the second functional, once it is predicted to gain under 4 meV more in the first or 8 meV in the second, and that gain is counted. One that runs out of steps may have up to 50 meV left. The size correction (after Kumagai and Oba) uses a static permittivity of 9.8 to 15.7 by axis. Of two sites it is on the one that is lowest at a charge of +1, by 0.33 eV in PBEsol. Its other charges were started only there, and on another site its levels may differ.", "The remaining notes are on the crystal's structure and ground state.", "The gap in r²SCAN is typically 20 to 30% too narrow, by our tests."], "caution": "Some of these results are doubtful; see the notes after them.", "structure": {"cell": {"a": 5.613, "c": 21.063}, "sites": [["Ba", "3a", 0, 0, 0], ["Ba", "6c", 0, 0, 0.2088], ["P", "6c", 0, 0, 0.4075], ["O", "6c", 0, 0, 0.3345], ["O", "18h", 0.1501, 0.8499, 0.5674]], "relaxed_in": "r²SCAN", "starting_structure": "a measured one from the Crystallography Open Database"}, "values": {"host_band_gap_eV": 7.0, "stable_charges": [1, -1], "transition_levels": [{"charges": "+1/-1", "above_valence_band_eV": 4.72, "below_conduction_band_eV": 2.28}], "formation_energy_with_fermi_level_at_valence_band_top_eV": {"+1": -2.62, "0": 2.71, "-1": 6.82}, "formation_energy_with_fermi_level_in_mid_gap_eV": 0.88, "growth_for_these_energies": {"favours_the_defect": "most", "chemical_potentials_from_elements_at_0_K_eV": {"F": -4.26, "O": -3.54}, "in_equilibrium_with": ["elemental P", "solid Ba₂P₂O₇ from the Materials Project", "solid Ba₅(PO₄)₃F from the Materials Project"]}}, "ground_state": {"method": "r²SCAN", "program": "our DFT code", "energy_above_hull_meV_per_atom": 0, "magnetic_order": "none"}, "notes_on_the_results": {"notes": ["Aligned by the mean electrostatic potential, HSE06's valence-band top lies 0.82 eV below r²SCAN's, and its conduction-band bottom 0.28 eV above r²SCAN's, whose gap is 5.90 eV with the supercell's settings. Unless it is said below, a deep level stays put while those edges move, so its depth changes by that edge's shift.", "The formation energies and levels are from single points in our DFT code with r²SCAN, at the same k-point, on the structures that VASP relaxed: the perfect cell's and the defect's at charges of +1, 0 and −1. The elements' energies are our DFT code's too, as the chemical potentials are. The structures, the spins and the orbitals that decide which states count are VASP's. So are r²SCAN's own gap and band edges above.", "The level (+1/−1) takes more than one electron at once (negative U), and there the charge 0 lies 0.61 eV higher.", "At a charge of +1, it has 1 P at 1.63 Å, where O had 1 P at 1.54 Å. At a charge of −1, it has 3 Ba at 2.43 to 2.75 Å, 2 P at 2.55 to 2.62 Å and 3 O at 2.58 to 2.65 Å, where O had 1 P at 1.54 Å, and lies 1.2 Å off the site.", "F₂ and O₂ are taken as no richer than at 1000 K and 1 bar, and all else is at 0 K. With the Fermi level less than 2.62 eV above the valence-band top, or less than 0.18 eV below the conduction-band bottom, its energy is below zero, so it would form until it had pushed the Fermi level back.", "Only the nearest neighbours are listed, so longer bonds may be left out. HSE06 often makes so wide a gap too narrow, by a few tenths of an eV or, in the widest, by over 2 eV, so levels may lie further from one edge or both than is given, and one just inside the true gap may be missed. The edges' error also passes into the formation energies of charged states, and of those with a shallow or localised carrier."]}, "run_times": {"this_property": ["Our DFT code, r²SCAN single point, 5 runs: from 9 s (13 atoms, 4×4×4 k-mesh) to 51 s (52 atoms, 1 k-point, spin-polarised) on 4 vCPUs, summing to 2.2 min.", "Our DFT code, HSE06 single point with band energies (13 atoms, 36 k-points, bands at 4 k-points): 43 s on 16 vCPUs (AMD EPYC).", "Our DFT code, r²SCAN single point with band energies (13 atoms, 108 k-points, bands at 4 k-points): 7 s on 4 vCPUs (AMD EPYC).", "Our DFT code, r²SCAN DFPT Γ-point phonons, permittivity and Born charges with their ground state (13 atoms, 4×4×4 k-mesh, further k-points of its own for the field's response): 19 s on 16 vCPUs (AMD EPYC).", "pydefect, finite-size charge corrections, 11 runs: 2 to 3 s each on 4 vCPUs, summing to 25 s.", "Its runs, timed or not, include those on the perfect crystal, and any on an element, but not those behind its hull of competing phases."]}}